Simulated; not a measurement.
{"formula": "Ti6FeP2", "space_group": "P-62m", "property": "electric field gradients and quadrupole couplings", "method": {"name": "r²SCAN", "program": "dft", "known_error": "In our tests on 74 crystals, none a known magnet or with a U, 83 quadrupole couplings lay typically 10% from the measured ones, but small ones can be far off, and in four salts with nearly degenerate d orbitals Fe's Mössbauer splittings were mostly 1.6 to 3 times too large."}, "notes": ["The gradients are for atoms at rest. Vzz is the tensor's principal value of largest size. A coupling is the size of eQVzz/h, for the isotope's tabulated quadrupole moment Q (Stone, IAEA, INDC(NDS)-0833, 2021). A site's number counts its element's sites in the structure's order.", "The remaining notes are on the crystal's structure and ground state.", "r²SCAN puts the magnetic metals Cr, Fe and Co too low in energy beside many of their compounds, so one that has been made can seem unstable, most of all where that element is among its competing phases.", "r²SCAN can give a metal moments that are too large, or that the real one lacks, and can choose the wrong order."], "caution": "Some of these results are doubtful; see the notes after them.", "values": {"sites": {"Ti1": {"Vzz_1e21_V_per_m2": -2.91, "asymmetry": 0.73, "Vzz_axis": "at right angles to c (towards a neighbouring Fe)", "isotope": "49Ti", "quadrupole_coupling_size_MHz": 17.4, "highest_NQR_line_MHz": 3.52}, "Ti2": {"Vzz_1e21_V_per_m2": -1.66, "asymmetry": 0.96, "Vzz_axis": "along c", "isotope": "49Ti", "quadrupole_coupling_size_MHz": 9.92, "highest_NQR_line_MHz": 1.92}, "Fe": {"Vzz_1e21_V_per_m2": 9.48, "asymmetry": 0.02}, "P": {"Vzz_1e21_V_per_m2": 0.33, "asymmetry": 0.18}}}, "structure": {"cell": {"a": 6.826, "c": 3.277}, "sites": [["Ti", "3f", 0.4147, 0, 0], ["Ti", "3g", 0.7467, 0, 0.5], ["Fe", "1a", 0, 0, 0], ["P", "2d", "1/3", "2/3", 0.5]], "relaxed_in": "r²SCAN", "starting_structure": "a calculated one from the Alexandria database"}, "ground_state": {"method": "r²SCAN", "program": "dft", "energy_above_hull_meV_per_atom": 84, "magnetic_order": "antiferromagnetic", "kind_of_order_is_decided_in_this_method": false}, "notes_on_the_results": {"notes": ["At Fe and P, a coarser mesh of k-points may change the gradient by up to a quarter, or by 0.04 × 10²¹ V/m² where it is small.", "The gradients are those of the magnetic state, whose order, uneven filling of the orbitals or slight distortion can give a site a gradient or an asymmetry that the structure's symmetry forbids. Where it makes a site's atoms differ, the largest is given. Vzz runs from −2.91 to −2.76 at Ti1. An NQR line leaves out the hyperfine field of that order, which would split it.", "Where the asymmetry is near 1, Vzz's sign and axis say little.", "The remaining notes are on the crystal's structure and ground state.", "The magnetic order is undecided, since the lowest states are too close to rank with confidence."]}, "run_times": {"this_property": ["r²SCAN single point with electric field gradients, 2 runs (18 atoms, spin-polarised): 80 s (360 k-points) and 90 s (720 k-points) on 16 vCPUs (AMD EPYC)."]}}